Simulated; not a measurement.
{"formula": "Lu5In3", "space_group": "P6_3/mcm", "property": "an error bar on a formation energy", "method": {"name": "BEEF-vdW's ensemble, starting from the crystal as relaxed in r²SCAN", "program": "VASP 6.6.1", "settings": {"compare": "elements"}, "run_in": "BEEF-vdW", "as_run": ["Energies in BEEF-vdW, by VASP. Each spread is one standard deviation over its ensemble of functionals, with the structures and densities held.", "The crystal was relaxed again in BEEF-vdW, and its volume grew by 2.8%."], "by_quantity": ["formation energy: BEEF-vdW, with its ensemble's spread"], "in_general": "The crystal, its elements and competing phases are relaxed in BEEF-vdW, which has an ensemble of variants (Wellendorff et al., 2012). All variants are GGAs with the same dispersion, so their spread misses shared errors. Of our 124 nonmagnetic compounds, 65% had a measured enthalpy within one spread. BEEF-vdW's formation enthalpies averaged 0.18 eV per atom too shallow for insulators, 0.12 for carbides, nitrides and borides, and about right for intermetallics. VASP gives the energies, their parts, forces and stresses, and ASE makes the ensemble's members from the parts. Our own scripts step the structures to their minima, take differences between phases, and work out the members' spread and shares."}, "notes": ["Energies in BEEF-vdW, by VASP. Each spread is one standard deviation over its ensemble of functionals, with the structures and densities held.", "It wasn't set against any competing phase."], "structure": {"cell": {"a": 8.821, "c": 6.372}, "sites": [["Lu", "4d", "1/3", "2/3", 0], ["Lu", "6g", 0.2369, 0, 0.25], ["In", "6g", 0.599, 0, 0.25]], "relaxed_in": "r²SCAN", "starting_structure": "a calculated one from the Materials Project"}, "values": {"formation_energy_in_BEEF-vdW_in_eV_per_atom": -0.293, "spread_of_the_formation_energy_over_BEEF-vdW's_ensemble_in_eV_per_atom": 0.106}, "notes_on_the_results": {"notes": ["The crystal was relaxed again in BEEF-vdW, and its volume grew by 2.8%.", "Formation energy: −0.293 eV per atom, with a spread of 0.106, from hcp Lu (space group P6_3/mmc) and tetragonal In (space group I4/mmm)."], "on_the_method": {"uncertainty_of_the_calculation": {"formation energy": "0.11 eV per atom"}}}, "run_times": {"this_calculation": ["VASP, BEEF-vdW single point, 2 runs (16 atoms): 92 s (12 k-points, light settings) and 8.4 min (175 k-points) on 32 vCPUs (AMD EPYC).", "The learned potential PET-OMat, finite-difference Hessian to precondition DFT's relaxation (16 atoms): 9 s on 4 vCPUs (AMD EPYC).", "VASP, BEEF-vdW relaxation (16 atoms, 80 k-points, 4 steps): 17 min on 32 vCPUs (AMD EPYC).", "VASP, BEEF-vdW single point with its error ensemble (16 atoms, 175 k-points): 8.6 min on 32 vCPUs (AMD EPYC).", "VASP, BEEF-vdW single point with its error ensemble, 2 runs: 24 s (1 atom, 16×16×16 k-mesh) and 73 s (2 atoms, 2,250 k-points) on 16 vCPUs (AMD EPYC).", "Together these used 19 vCPU-hours."]}}